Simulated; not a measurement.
{"formula": "CdSbI", "space_group": "P2_1/m", "property": "effective masses", "method": {"name": "r²SCAN+rVV10 without spin–orbit coupling or phonons, as the bare bands' conductivity masses, averaged over each edge's carriers at 300 K", "program": "The DFT code and BoltzTraP2 26.3.1", "known_error": "In our tests against HSE06 with spin–orbit coupling, r²SCAN's mean masses were 8% off for the electrons of 12 semiconductors and 13% off for the holes of nine, which were mostly too light."}, "notes": ["The layers lie in the ab plane.", "A carrier's mass is the harmonic mean over directions.", "The distance to the next band is the least at one k-point, among the states within 0.1 eV of the edge.", "Spin–orbit coupling on its heavy atoms can change the masses markedly.", "Coordinates of k are in the reciprocal axes of the conventional cell."], "caution": "The crystal's structure or ground state is in some doubt; see the notes after the results.", "values": {"electron_mass_mₑ": 0.24, "electron_masses_by_direction_mₑ": {"along b": 0.12, "at 5° from c": 0.34, "at 5° from the normal to the bc plane": 0.84}, "electron_mass_within_layers_mₑ": 0.2, "electron_density_of_states_mass_mₑ": 0.32, "effective_density_of_conduction_states_at_300_K_per_cm3": 4.4e+18, "conduction_bottom_at": "zone-boundary point k = (0, 0, 0.5)", "distance_to_the_next_conduction_band_eV": 0.51, "hole_mass_mₑ": 0.56, "hole_masses_by_direction_mₑ": {"along a": 0.21, "along b": 2.4, "normal to the ab plane": 5.8}, "hole_mass_within_layers_mₑ": 0.39, "hole_density_of_states_mass_mₑ": 1.2, "effective_density_of_valence_states_at_300_K_per_cm3": 3.2e+19, "valence_top_at": "zone-boundary point k = (0, 0, 0.5)", "distance_to_the_next_valence_band_eV": 0.9}, "structure": {"cell": {"a": 4.903, "b": 4.283, "c": 10.977, "beta": 100.02}, "sites": [["Cd", "2e", 0.0394, 0.25, 0.2127], ["Sb", "2e", 0.4992, 0.25, 0.0851], ["I", "2e", 0.7889, 0.25, 0.6229]], "relaxed_in": "r²SCAN+rVV10", "starting_structure": "a calculated one from the Alexandria database"}, "ground_state": {"method": "r²SCAN+rVV10", "program": "dft", "energy_above_hull_meV_per_atom": 40, "magnetic_order": "none"}, "notes_on_the_results": {"notes": ["The remaining notes are on the crystal's structure and ground state.", "At its size, the gap in r²SCAN+rVV10 is typically 20 to 40% too narrow, by our tests, and can be under half the real one."]}, "run_times": {"this_property": ["r²SCAN+rVV10 single point with band energies (6 atoms, 96 k-points, bands at 76 k-points): 12 s on 4 vCPUs (Intel Xeon).", "r²SCAN+rVV10 single point with band energies, 4 runs (6 atoms, 96 k-points): from 10 s to 15 s (both of those: bands at 320 k-points) on 16 vCPUs, summing to 49 s.", "BoltzTraP2, band interpolation and Boltzmann transport (6 atoms, 2 bands, 539 irreducible k-points): 5 s on 4 vCPUs (Intel Xeon).", "Together these used 14 vCPU-minutes."]}}